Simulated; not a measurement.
{"formula": "Nb3CP", "space_group": "Cmcm", "property": "plasma frequency and Fermi velocity", "method": {"name": "r²SCAN", "program": "The DFT code and BoltzTraP2 26.3.1", "known_error": "In our tests on 28 metals, its plasma frequencies missed the measured ones by 13% in the median and were mostly too high, most of all in the magnets Fe and FeSn, at 1.7 and 2.6 times the measured."}, "notes": ["BoltzTraP2 interpolated the bands from 630 irreducible k-points. The sums over the Fermi surface are at 300 K, without spin–orbit coupling. The plasma frequency is Drude's, unscreened. All electrons are taken to have one mean free path λ, which isn't calculated. Correlations that make electrons heavier are left out."], "values": {"plasma_frequency_eV": 4.49, "rms_fermi_velocity_1e5_m_per_s": 4.46, "resistivity_times_mean_free_path_1e-16_ohm_m2": 12.0, "lowest_plasma_frequency_eV": 3.45, "highest_plasma_frequency_eV": 5.72, "resistivity_times_mean_free_path_along_best_axis_1e-16_ohm_m2": 8.52, "resistivity_times_mean_free_path_along_worst_axis_1e-16_ohm_m2": 18.8}, "structure": {"cell": {"a": 3.341, "b": 10.472, "c": 8.062}, "sites": [["Nb", "4c", 0, 0.0697, 0.25], ["Nb", "8f", 0, 0.364, 0.0586], ["C", "4a", 0, 0, 0], ["P", "4c", 0, 0.745, 0.25]], "relaxed_in": "r²SCAN", "starting_structure": "a calculated one, made by putting other elements into a structure from the Materials Project or the Crystallography Open Database and relaxing it with the learned potential PET-OMat"}, "ground_state": {"method": "r²SCAN", "program": "dft", "energy_above_hull_meV_per_atom": 13, "magnetic_order": "none"}, "notes_on_the_results": {"notes": ["The plasma frequency is 5.72 eV along c, 3.97 along a and 3.45 along b, with a root mean square of 4.49. On their own k-mesh, these sums have 0.54 states per eV and atom at the Fermi level.", "The resistivity times λ is 8.52 × 10⁻¹⁶ Ω m² along c, 12.7 along a and 18.8 along b, with a harmonic mean of 12.0."]}, "run_times": {"this_property": ["r²SCAN single point with band energies, 5 runs (10 atoms, 324 k-points): from 8 s (bands at 114 k-points) to 13 s (bands at 320 k-points) on 16 vCPUs (AMD EPYC), summing to 57 s.", "BoltzTraP2, band interpolation and Boltzmann transport, 3 runs (10 atoms, 7 bands): from 4 s (114 irreducible k-points) to 5 s (630 irreducible k-points) on 4 vCPUs (AMD EPYC), summing to 14 s.", "Together these used 16 vCPU-minutes."]}}